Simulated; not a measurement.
{"series": "A molecule breaks one of a surface atom's bonds (the proton's relay: none; the surface: Si(100)-(2×1), with one F on each dimer atom; the site: 1; the bond: to *Ge (a back bond); the atom's end groups: F; the atom's bonds to the solid: 3; the atom's replaced neighbours: 3 Ge)", "what_changes": "the etchant", "about": "These values are gathered from the members' own records, and the series may have further members that aren't given here. A pair of members is compared in the methods that have both. The methods disagree on it if two put it in opposite orders, each by more than any stated margin, and it's otherwise too close to tell if one is within that margin. Signs are counted likewise. A percentage is null where the mean size is within the margin. Agreement between methods doesn't show that they're right.", "quantities": [{"quantity": "the reaction energy, in eV", "methods_and_checks": [{"for": ["F₂"], "about": "Plane-wave PAW DFT on slabs in VASP 6.6.1, with no zero-point terms. A learned potential proposed the structures, r²SCAN+rVV10 converged them, and any other method is a single point on those. Where 17 saddles from the same search were set against experiments, mostly for small molecules on silicon and metals, r²SCAN+rVV10's energy from the gas was off by 0.38 eV on average (70% of their mean size), and too low in 16. Against seven measured activation energies of eliminations from silanes, halodisilanes and germanes in the gas, r²SCAN+rVV10 with zero-point terms was off by 0.18 eV on average (8%), and missed our mark on the changes between like reactions (0.28 eV off, or about 100% of their mean size). On those molecules ωB97M-V (7%) and CCSD(T) (5%) met our marks. The highest step of one atom's removal didn't predict the measured activation energies of eight whole etches of Si and SiO₂, and missed our mark. Three of those, all by halogens or their atoms, had a stage for which no path to a stable product was found, and the other five were off by 0.8 eV on average (about 80%). These checks, and any counts of repeated searches, are from calculations in our DFT code, another code. The quickest 26 of 28 steps that were searched afresh in both codes had the same sort of outcome, though in one a search found only a part of the path. Their r²SCAN+rVV10 barriers and other energies differed by a mean 0.018 eV (under 2%), and by at most 0.05 eV but for two reaction energies (0.13 and 0.28 eV), whose searches probably found different products. The other 2 weren't compared. RPBE has no dispersion term, so can put a state that dispersion binds, as it does a large adsorbed molecule, far too high. The methods' agreement is therefore also counted without it."}, {"for": ["HF"], "about": "Plane-wave PAW DFT on slabs in VASP 6.6.1, with no zero-point terms. A learned potential proposed the structures, r²SCAN+rVV10 converged them, and any other method is a single point on those. Where 17 saddles from the same search were set against experiments, mostly for small molecules on silicon and metals, r²SCAN+rVV10's energy from the gas was off by 0.38 eV on average (70% of their mean size), and too low in 16. Against seven measured activation energies of eliminations from silanes, halodisilanes and germanes in the gas, r²SCAN+rVV10 with zero-point terms was off by 0.18 eV on average (8%), and missed our mark on the changes between like reactions (0.28 eV off, or about 100% of their mean size). On those molecules ωB97M-V (7%) and CCSD(T) (5%) met our marks. The highest step of one atom's removal didn't predict the measured activation energies of eight whole etches of Si and SiO₂, and missed our mark. Three of those, all by halogens or their atoms, had a stage for which no path to a stable product was found, and the other five were off by 0.8 eV on average (about 80%). These checks, and any counts of repeated searches, are from calculations in our DFT code, another code. The quickest 26 of 28 steps that were searched afresh in both codes had the same sort of outcome, though in one a search found only a part of the path. Their r²SCAN+rVV10 barriers and other energies differed by a mean 0.018 eV (under 2%), and by at most 0.05 eV but for two reaction energies (0.13 and 0.28 eV), whose searches probably found different products. The other 2 weren't compared. RPBE has no dispersion term, so can put a state that dispersion binds, as it does a large adsorbed molecule, far too high. The methods' agreement is therefore also counted without it. A value “on a cluster” is a hybrid's on the slab, corrected to the named method on a cluster that is cut from it, and so isn't independent of that hybrid's."}], "members": [{"member": "F₂", "note": "Its own record lists a doubt. A search for the etchant's first reaction there has a record of its own.", "r²SCAN+rVV10": -6.6, "HSE06-D3(BJ)": -6.26, "rev-vdW-DF2": -6.22, "RPBE": -5.56}, {"member": "HF", "r²SCAN+rVV10": -0.72, "HSE06-D3(BJ)": -0.47, "rev-vdW-DF2": -0.57, "RPBE": -0.19, "ωB97M-V on a cluster": -0.64}], "agreement": {"margin": 0.03, "all methods but RPBE and ωB97M-V on a cluster": {"on_each_member's_sign": {"agree": 2, "disagree": 0}, "on_each_pair's_order": {"agree": 1, "disagree": 0}}, "all methods": {"on_each_member's_sign": {"agree": 2, "disagree": 0}, "on_each_pair's_order": {"agree": 1, "disagree": 0}}, "HSE06-D3(BJ) against r²SCAN+rVV10": {"on_each_member's_sign": {"agree": 2, "disagree": 0}, "on_each_pair's_order": {"agree": 1, "disagree": 0}, "mean_difference": 0.295, "mean_absolute_difference_as_percent_of_the_mean_size": 8.1, "mean_absolute_difference_in_changes_between_members_as_percent_of_their_mean_size": 1.5}, "rev-vdW-DF2 against r²SCAN+rVV10": {"on_each_member's_sign": {"agree": 2, "disagree": 0}, "on_each_pair's_order": {"agree": 1, "disagree": 0}, "mean_difference": 0.265, "mean_absolute_difference_as_percent_of_the_mean_size": 7.2, "mean_absolute_difference_in_changes_between_members_as_percent_of_their_mean_size": 3.9}, "RPBE against r²SCAN+rVV10": {"on_each_member's_sign": {"agree": 2, "disagree": 0}, "on_each_pair's_order": {"agree": 1, "disagree": 0}, "mean_difference": 0.785, "mean_absolute_difference_as_percent_of_the_mean_size": 21.4, "mean_absolute_difference_in_changes_between_members_as_percent_of_their_mean_size": 8.7}}}]}